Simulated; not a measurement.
{"subject": "Diffusion of one C adatom on monolayer MoTe₂", "series": ["Adatoms on monolayer MoTe₂, in which the adatom changes", "C adatoms on free-standing monolayers, in which the monolayer changes"], "substrate": "The cell has Mo₁₆Te₃₂ and one adatom, in 14.16 × 14.16 Å at 60°, and is 19.1 Å high. The sheet is free-standing, with no atom held, and its unstrained r²SCAN+rVV10 lattice constant is 3.540 Å. The clean slab was relaxed in each semilocal method, also from one random shake, which found nothing lower by over 0.02 eV.", "method": {"r²SCAN+rVV10": "Plane-wave PAW in the DFT code, with a cutoff of 450 eV (the middle of a smooth one), 2 × 2 k-points centred on Γ, Gaussian smearing of 0.01 eV extrapolated to zero, and a dipole correction. Spin is collinear, with a free moment. Each site and saddle is converged to 0.03 eV/Å on DFT's own forces, and each saddle's DFT curvature along its path is negative or nearly zero, unless a doubt says otherwise. Forces had an SCF tolerance of 1e-6 eV an atom, which is looser than the default. Each energy had the default, and the program's search for lower electronic states.", "rev-vdW-DF2": "Converged in the same way at its own lattice constant (-0.0%), with a cutoff of 420 eV. Its points began at r²SCAN+rVV10's, and it had no search of its own for other sites or paths.", "PBEsol": "Converged in the same way at its own lattice constant (-1.4%), with a cutoff of 420 eV. r²SCAN+rVV10's points didn't give its barriers, so it had a search of its own, from those paths.", "HSE06+D3(BJ)": "Single points on r²SCAN+rVV10's structures, at 420 eV, with the search for lower electronic states. D3 has its published weights, under which its coefficients can jump along a path, so the barriers are HSE06's without it. Only each route's highest saddle was repeated.", "search": "The learned potential PET-MAD-S v1.6.0 and then PET-OMat-S v1.0.0, corrected to this case's 68 r²SCAN+rVV10 points, proposed the structures. From 8 unlike places it found 4 sites and traced 11 paths between sites. Exchange with the surface's atoms isn't covered. Every energy here is DFT's, but which sites a saddle joins, and the stability of each point in other directions, rest on that corrected potential.", "left_out": "The energies have no zero-point or thermal part, and no spin–orbit coupling. The cell is neutral, and the surface has no defects but those named."}, "known_errors": ["Against 87 measured barriers on flat faces, mostly of metals, r²SCAN+rVV10's median error is 26% (0.08 eV), more often too high than too low, which misses our mark of 20%. Between cases that share an adatom or a substrate and differ by over 0.1 eV, it has the right order in 169 of 186 pairs, with a mean error of 47% of the mean difference. The measurements have errors too, and those of different laboratories sometimes differ severalfold. Only 9 of them aren't on metals (Ge(001), Si(001), TiO2(110), graphene), and there the median error is 31% (0.09 eV), or 26% in PBEsol.", "Against 26 measured adsorption energies of metal atoms, nearly all on metals, r²SCAN+rVV10's median error is 26% (0.53 eV; always guessing the measured median gives 15%), and it binds too strongly in 21. That misses our mark of 10%.", "A harder search from other starts, begun on another potential, was made for 10 random cases of this sort. It changed 1 of 8 barriers by over 0.03 eV (+0.03 eV), and 1 more had a value in only one of the searches. Rearranged structures are only met by chance, and it met one over 0.1 eV below the usual search's lowest in none of those cases. In one its lowest site was 0.4 eV (15%) higher.", "In 5 random cases on sheets, a wider cell changed barriers by a mean of 0.01 eV (2% of their mean size) and at most 0.02 eV, and adsorption energies by a mean of 0.03 eV (1% of their mean size) and at most 0.08 eV. In 1 case the larger cell gave no barrier."], "meanings": "An adsorption energy is from the clean slab and the free atom, and is negative where the atom binds. A barrier for hopping is the highest saddle on the lowest route that was found from the adatom's lowest site to a copy of it, less that site's energy. A structure counts as rearranged, and not as a site, if an atom of the slab has left its place, or if the adatom lies over 2 Å below where it would touch the slab from above (by covalent radii).", "doubts": ["Some of these results are doubtful; see the notes after them."], "energies_eV": {"barrier for hopping, in the easiest direction": {"r²SCAN+rVV10": 1.719, "rev-vdW-DF2": 1.819, "PBEsol": 1.9, "HSE06": 1.922}, "adsorption energy": {"r²SCAN+rVV10": -3.105, "rev-vdW-DF2": -3.376, "PBEsol": -3.788, "HSE06+D3(BJ)": -3.224}, "adsorption energy in the rearranged structure": {"r²SCAN+rVV10": -4.955}}, "agreement_between_methods": ["The barrier for hopping spans 0.203 eV among these 4 methods, or 11% of their mean size.", "The adsorption energy spans 0.683 eV among these 4 methods, or 20% of their mean size.", "They agree on the sign of each energy that more than one of them gives."], "routes_in_r²SCAN+rVV10": {"barrier for hopping, in the easiest direction": "Routes of this height span the whole plane. On the corrected potential one of them has 3 moves, of 0.1, 3.6 and 0.1 Å, and advances by (3.5, 0.0) Å. A move of under 0.3 Å is the surface's own rearrangement, such as a dimer's flip."}, "sites_and_saddles_in_r²SCAN+rVV10": {"lowest site": {"nearest_neighbours_A": "1 Mo at 1.95, 1 Te at 2.13", "height_over_the_clean_slab's_outermost_atom_A": -0.42, "most_displaced_atom_of_the_slab": "Mo, by 1.01 Å, with its neighbours 1 C at 1.95, 2 Te at 2.66, 2 Mo at 2.84, 1 Te at 2.89, 2 Te at 2.90 Å", "adatom's_Bader_charge_e": -1.08, "adatom's_Hirshfeld_moment_muB": 0.0, "highest_filled_and_lowest_empty_level_at_the_sampled_k_points_from_the_vacuum_eV": {"r²SCAN+rVV10": [-4.81, -4.13], "HSE06+D3(BJ)": [-4.98, -3.96]}, "atoms_around_the_adatom_A": "C 0.00 0.00 0.00; Mo -0.88 -0.51 -1.66; Te 1.78 1.03 0.57; Te 0.08 -2.19 0.50; Te -1.86 1.17 0.49; Te 1.41 0.82 -2.83; Mo 3.51 -0.09 -1.31; Mo 1.68 3.09 -1.31; Mo 1.84 -3.13 -1.37; Mo -1.79 3.16 -1.37; Mo -1.62 -3.24 -1.43; Mo -3.62 0.22 -1.43; Te -3.41 -1.97 0.25; Te 0.09 -2.30 -3.37; Te -1.95 1.23 -3.37; Te 3.56 -2.10 0.46; Te -0.04 4.14 0.46"}, "saddle of the hop": {"energy_over_the_lowest_site_eV": 1.719, "place": "0.8 Å from a bond's middle", "nearest_neighbours_A": "1 Te at 2.18, 1 Te at 2.46", "height_over_the_clean_slab's_outermost_atom_A": 1.56, "most_displaced_atom_of_the_slab": "Te, by 0.09 Å", "adatom's_Bader_charge_e": -0.49, "adatom's_Hirshfeld_moment_muB": 1.22, "cell's_moment_muB": 2.0, "highest_filled_and_lowest_empty_level_at_the_sampled_k_points_from_the_vacuum_eV": {"r²SCAN+rVV10": [-4.88, -4.08], "HSE06+D3(BJ)": [-5.09, -3.9]}, "adatom's_rough_share_of_the_motion_along_the_path": 0.88, "atoms_around_the_adatom_A": "C 0.00 0.00 0.00; Te 0.66 -1.32 -1.60; Te -1.03 1.65 -1.50; Te 2.49 1.71 -1.57; Te -2.85 -1.37 -1.55; Mo 0.72 0.73 -3.39"}, "other site 1": {"energy_over_the_lowest_site_eV": 0.126, "place": "the site above Mo", "nearest_neighbours_A": "1 Mo at 2.07, 3 Te at 2.13", "height_over_the_clean_slab's_outermost_atom_A": -0.08, "most_displaced_atom_of_the_slab": "Mo, by 0.36 Å", "adatom's_Bader_charge_e": -1.21, "adatom's_Hirshfeld_moment_muB": 0.04, "cell's_moment_muB": 2.0, "highest_filled_and_lowest_empty_level_at_the_sampled_k_points_from_the_vacuum_eV": {"r²SCAN+rVV10": [-4.46, -3.79]}, "atoms_around_the_adatom_A": "C 0.00 0.00 0.00; Mo 0.00 0.00 -2.07; Te 1.84 1.06 0.23; Te -1.84 1.06 0.23; Te 0.00 -2.12 0.23; Mo 3.53 0.00 -1.71; Mo 1.76 3.06 -1.71; Mo 1.77 -3.05 -1.71; Mo -1.76 3.06 -1.71; Mo -1.77 -3.05 -1.71; Mo -3.53 0.00 -1.71; Te 3.54 -2.04 0.08; Te 0.00 4.08 0.08; Te -3.54 -2.04 0.08"}, "rearranged structure": {"energy_over_the_lowest_site_eV": -1.85, "place": "beneath the surface", "nearest_neighbours_A": "3 Mo at 2.16", "height_over_the_clean_slab's_outermost_atom_A": -1.79, "most_displaced_atom_of_the_slab": "Mo, by 0.12 Å", "adatom's_Bader_charge_e": -0.9, "adatom's_Hirshfeld_moment_muB": 0.0, "highest_filled_and_lowest_empty_level_at_the_sampled_k_points_from_the_vacuum_eV": {"r²SCAN+rVV10": [-4.93, -3.78]}, "atoms_around_the_adatom_A": "C 0.00 0.00 0.00; Mo 1.87 1.08 0.00; Mo 0.00 -2.16 0.00; Mo -1.87 1.08 0.00; Te 1.80 -1.04 -1.78; Te 1.80 -1.04 1.78; Te 0.00 2.08 -1.78; Te 0.00 2.08 1.78; Te -1.81 -1.04 -1.78; Te -1.81 -1.04 1.78; Mo 3.57 -2.06 0.00; Mo 0.00 4.12 0.00; Mo -3.57 -2.06 0.00"}}, "in_the_other_searches": {"PBEsol": {"lowest site": {"nearest_neighbours_A": "1 Mo at 1.95, 1 Te at 2.13", "size_of_the_adatom's_moment_muB": 0.0}, "saddle of the easiest hop": {"place": "0.5 Å from a bond's middle", "nearest_neighbours_A": "1 Te at 2.10", "size_of_the_adatom's_moment_muB": 1.35}}}, "clean_surface": {"band_edges_on_a_Γ_centred_3x3_mesh_from_the_vacuum_eV": {"r²SCAN+rVV10": [-5.07, -3.9], "HSE06+D3(BJ)": [-5.21, -3.7]}, "the_same_at_the_k_points_of_the_adatom's_runs,_which_can_miss_the_edges": {"r²SCAN+rVV10": [-5.17, -3.78], "HSE06+D3(BJ)": [-5.31, -3.57]}}, "free_atom": {"moment_muB": {"r²SCAN+rVV10": 2.0, "rev-vdW-DF2": 2.0, "PBEsol": 2.0, "HSE06+D3(BJ)": 2.0}}, "notes_on_the_results": {"doubts": ["PBEsol converged on a lower saddle than the one given, which the search's last paths don't include, so it may have missed a lower route.", "The search met a structure in which the atom has gone beneath the surface, or displaced or reacted with its atoms, and which is 1.85 eV lower in r²SCAN+rVV10 and 1.72 eV lower in PBEsol. So any barriers are those of a metastable adatom, and the barrier to that structure, which wasn't calculated, may be lower.", "In r²SCAN+rVV10 and PBEsol a path between sites that is lower than the hop leads down into a rearranged structure, on the corrected potential. It wasn't counted as a hop, so the atom may well sink or react before it hops, and no rates are given.", "In r²SCAN+rVV10, rev-vdW-DF2, PBEsol and HSE06+D3(BJ) the spin differs between a site and its saddle. The barrier assumes that it changes freely, and a crossing of the two states elsewhere on the path could lie higher."]}, "run_times": ["r²SCAN+rVV10 scan of a sheet's lattice constant in the DFT code (3 atoms): 17 s on 8 vCPUs (AMD EPYC).", "r²SCAN+rVV10 relaxation of a clean slab (48 atoms): 219 s on 16 vCPUs (AMD EPYC).", "search for sites and paths on the learned potential PET-MAD-S v1.6.0 (49 atoms): 109 s on 8 vCPUs (AMD EPYC).", "r²SCAN+rVV10 single points that steer the search in the DFT code, 9 runs (49 atoms): 78 to 430 s each on 16 vCPUs (AMD EPYC, AMD EPYC 9755, Intel Xeon, Intel Xeon 6975P-C).", "search for sites and paths on the learned potential PET-OMat-S v1.0.0, corrected to the DFT points so far, 11 runs (49 atoms): 300 to 474 s each on 8 vCPUs (AMD EPYC, Intel Xeon).", "r²SCAN+rVV10 points that settle a minimum, and its search for lower states, in the DFT code, 5 runs (49 atoms): 573 to 2,385 s each on 16 vCPUs (Intel Xeon).", "r²SCAN+rVV10 points that settle a saddle, and its search for lower states, in the DFT code, 5 runs (49 atoms): 795 to 5,327 s each on 16 vCPUs (AMD EPYC, Intel Xeon).", "r²SCAN+rVV10 single point of a clean slab, with the search for lower states, in the DFT code (48 atoms): 441 s on 16 vCPUs (Intel Xeon).", "r²SCAN+rVV10 states of a free atom in the DFT code (1 atoms): 32 s on 8 vCPUs (AMD EPYC).", "r²SCAN+rVV10 single point of a clean slab, for its band edges, in the DFT code (48 atoms): 10 s on 32 vCPUs (Intel Xeon).", "r²SCAN+rVV10 single points for the adatom's vibrations in the DFT code, 2 runs (49 atoms): 97 to 558 s each on 16 vCPUs (AMD EPYC, Intel Xeon).", "rev-vdW-DF2 scan of a sheet's lattice constant in the DFT code (3 atoms): 22 s on 8 vCPUs (AMD EPYC).", "rev-vdW-DF2 relaxation of a clean slab, 2 runs (48 atoms): 20 to 241 s each on 16 vCPUs (Intel Xeon 6975P-C, Intel Xeon Platinum 8488C).", "rev-vdW-DF2 single point of a clean slab, with the search for lower states, in the DFT code (48 atoms): 79 s on 16 vCPUs (AMD EPYC).", "rev-vdW-DF2 states of a free atom in the DFT code (1 atoms): 68 s on 8 vCPUs (AMD EPYC).", "rev-vdW-DF2 points that settle a minimum, and its search for lower states, in the DFT code, 2 runs (49 atoms): 569 to 576 s each on 16 vCPUs (Intel Xeon).", "rev-vdW-DF2 points that settle a saddle, and its search for lower states, in the DFT code (49 atoms): 985 s on 16 vCPUs (Intel Xeon).", "PBEsol scan of a sheet's lattice constant in the DFT code (3 atoms): 17 s on 8 vCPUs (AMD EPYC).", "PBEsol relaxation of a clean slab, 2 runs (48 atoms): 15 to 191 s each on 16 vCPUs (AMD EPYC, Intel Xeon).", "PBEsol single point of a clean slab, with the search for lower states, in the DFT code (48 atoms): 82 s on 16 vCPUs (Intel Xeon).", "PBEsol states of a free atom in the DFT code (1 atoms): 39 s on 8 vCPUs (AMD EPYC).", "PBEsol points that settle a minimum, and its search for lower states, in the DFT code, 3 runs (49 atoms): 249 to 637 s each on 16 vCPUs (Intel Xeon).", "PBEsol points that settle a saddle, and its search for lower states, in the DFT code, 2 runs (49 atoms): 394 to 607 s each on 16 vCPUs (AMD EPYC, Intel Xeon).", "PBEsol single points that steer the search in the DFT code, 3 runs (49 atoms): 119 to 232 s each on 16 vCPUs (AMD EPYC, Intel Xeon).", "HSE06+D3(BJ) single point of a clean slab, with the search for lower states, in the DFT code (48 atoms): 46 s on one H100.", "HSE06+D3(BJ) states of a free atom in the DFT code (1 atoms): 35 s on 8 vCPUs (AMD EPYC 9755).", "HSE06+D3(BJ) single point of a clean slab, for its band edges, in the DFT code (48 atoms): 9 s on one H100.", "HSE06+D3(BJ) single points, with the search for lower states, in the DFT code (49 atoms): 287 s on one H100."]}